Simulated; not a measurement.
{"formula": "La3AsS5Br2", "space_group": "Cc", "property": "refractive index and optical absorption", "method": {"name": "r²SCAN+rVV10 by independent particles, moved to HSE06's gap, without excitons, local fields, phonons or spin–orbit coupling", "program": "dft", "known_error": "In our tests on 54 crystals with direct gaps over 1.2 eV, it missed the refractive index measured below the gap by 3% on average, while Abbe numbers were about a quarter too high, and absorption near the edge was often only half the measured."}, "notes": ["r²SCAN+rVV10 misplaces the f levels of La, so the transitions from or to them are unreliable.", "The onsets share the error of HSE06's gap. In our tests on 150 semiconductors to which it gave 1 to 4 eV, HSE06 missed the measured gap by 0.3 eV on average, and was up to about 1 eV too narrow in ionic ones.", "The remaining notes are on the crystal's structure and ground state.", "The gap in r²SCAN+rVV10 is typically 20 to 30% too narrow, by our tests."], "values": {"refractive_index_at_long_wavelengths": 2.44, "electronic_permittivity": 5.94, "refractive_index_at_589_nm": 2.57, "refractive_index_at_589_nm_by_polarisation": {"nearly perpendicular to the ab plane": 2.55, "along b": 2.56, "at 4° from a": 2.6}, "birefringence_at_long_wavelengths": 0.046, "birefringence_at_589_nm": 0.059, "abbe_number": 14, "onset_of_direct_absorption_at_1_per_μm_eV": 3.34, "onset_above_band_gap_eV": 0.24, "onset_of_direct_absorption_at_10_per_μm_eV": 3.8, "direct_absorption_at_589_nm_per_μm": 0, "efficiency_of_an_ideal_solar_cell_0.5_μm_thick_by_direct_absorption_percent": 1.9}, "structure": {"cell": {"a": 22.3, "b": 7.15, "c": 7.158, "beta": 98.52}, "sites": [["La", "4a", 0, 0.197, 0], ["La", "4a", 0.1505, 0.1997, 0.4971], ["La", "4a", 0.3488, 0.2942, 0.8542], ["As", "4a", 0.3025, 0.1916, 0.3029], ["S", "4a", 0.0777, 0.0494, 0.7505], ["S", "4a", 0.2366, 0.048, 0.8304], ["S", "4a", 0.2679, 0.4132, 0.4867], ["S", "4a", 0.3783, 0.0795, 0.5193], ["S", "4a", 0.4199, 0.4452, 0.1824], ["Br", "4a", 0.0055, 0.3787, 0.3863], ["Br", "4a", 0.1369, 0.3862, 0.1095]], "relaxed_in": "r²SCAN+rVV10", "starting_structure": "a guess, made by putting other elements into another crystal's structure, and relaxing or resizing it with learned potentials"}, "ground_state": {"method": "r²SCAN+rVV10", "program": "dft", "energy_above_hull_meV_per_atom": 0, "magnetic_order": "none"}, "notes_on_the_results": {"notes": ["Every transition is moved up by 0.66 eV, which makes the least direct gap 3.20 eV, as in HSE06. The band gap in HSE06 is 3.10 eV, and without phonons nothing is absorbed between the two.", "The transition across r²SCAN+rVV10's least direct gap, at Γ, is forbidden or nearly so: its Kane energy 2|p|²/m is under 0.01 eV. The first transition at that point whose mean Kane energy is 1 eV or more lies 1.24 eV higher.", "Some polarisation reaches 1 per μm at 3.32 eV, and at 3.50 eV all of them do, a spread of 0.18 eV. The first polarisation lies at 33° from a and the last at 46° from a, 79° apart.", "Up to 10 eV, the mean ε₂, smoothed by 0.1 eV, has a peak of 8.6 at 7.5 eV.", "Sunlight (AM1.5G) offers 1.4 mA/cm² above the band gap of 3.10 eV, of which a film 500 nm thick on a mirror, with no reflection at its front, absorbs 0.8 by direct transitions. With only the radiative loss of a perfect absorber with that gap, a film's efficiency would be 1.9%."]}, "run_times": {"this_property": ["HSE06 single point with band energies (22 atoms, 25 k-points, bands at 5 k-points): 56 s on 32 vCPUs (Intel Xeon).", "r²SCAN+rVV10 single point with independent-particle optics (22 atoms, 32 k-points, 16-point k-mesh for the optics, 266 bands, k·p interpolation between the k-points): 2.0 min on 16 vCPUs (Intel Xeon).", "r²SCAN+rVV10 single point with independent-particle optics (22 atoms, 32 k-points, 1 k-point for the optics, 117 empty bands): 42 s on 16 vCPUs (Intel Xeon).", "Together these used 74 vCPU-minutes."]}}